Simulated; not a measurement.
{"formula": "Zr6AuAl", "space_group": "P4/mmm", "property": "electric field gradients and quadrupole couplings", "method": {"name": "r²SCAN", "program": "dft", "known_error": "These runs use's own PAW data, which differ from the ground state's."}, "notes": ["The gradients are for atoms at rest. Vzz is the tensor's principal value of largest size. A coupling is the size of eQVzz/h, for the isotope's tabulated quadrupole moment Q (Stone, IAEA, INDC(NDS)-0833, 2021). A site's number counts its element's sites in the structure's order.", "Spin–orbit coupling is left out, which can move the gradients at and beside Au. In our tests it moved some heavy elements' by next to nothing, and Bi's in Bi₂Se₃ by over half."], "caution": "Some of these results are doubtful; see the notes after them.", "values": {"sites": {"Zr1": {"Vzz_1e21_V_per_m2": 4.53, "asymmetry": 0.0, "isotope": "91Zr", "quadrupole_coupling_size_MHz": 19.3, "highest_NQR_line_MHz": 5.79}, "Zr2": {"Vzz_1e21_V_per_m2": 2.2, "asymmetry": 0.0, "isotope": "91Zr", "quadrupole_coupling_size_MHz": 9.35, "highest_NQR_line_MHz": 2.8}, "Zr3": {"Vzz_1e21_V_per_m2": 3.27, "asymmetry": 0.05, "isotope": "91Zr", "quadrupole_coupling_size_MHz": 13.9, "highest_NQR_line_MHz": 4.17}, "Au": {"Vzz_1e21_V_per_m2": 1.02, "asymmetry": 0.0, "Vzz_axis": "along c", "isotope": "197Au", "quadrupole_coupling_size_MHz": 13.5, "highest_NQR_line_MHz": 6.77}, "Al": {"Vzz_1e21_V_per_m2": -0.3, "asymmetry": 0.0, "isotope": "27Al", "quadrupole_coupling_size_MHz": 1.07, "highest_NQR_line_MHz": 0.322}}}, "structure": {"cell": {"a": 4.357, "c": 8.812}, "sites": [["Zr", "1a", 0, 0, 0], ["Zr", "1b", 0, 0, 0.5], ["Zr", "4i", 0, 0.5, 0.2528], ["Au", "1c", 0.5, 0.5, 0], ["Al", "1d", 0.5, 0.5, 0.5]], "relaxed_in": "r²SCAN", "starting_structure": "a calculated one from the Alexandria database"}, "ground_state": {"method": "r²SCAN", "program": "dft", "energy_above_hull_meV_per_atom": 47, "magnetic_order": "none"}, "notes_on_the_results": {"notes": ["At Au, a coarser mesh of k-points changes the gradient by 6%.", "By Löwdin's projections in the DFT code, Au's d orbitals hold 9.50 electrons, and dxy + dx²−y² − (dxz + dyz)/2 − dz² is −0.02, with z along the axis of Vzz. These counts move charge from anions to cations, so they compare only between sites with like neighbours, and to about 0.03 electron. A positive imbalance makes Vzz more positive, but uneven p orbitals, which aren't counted, often outweigh it.", "The gradient at Au is less sure than the known error says. Those of linear gold(I) were 11 to 38% too small, and those of square-planar gold(III) up to 1.9 mm/s off, most of all where the measured one is near zero.", "At Zr1, Zr2, Zr3 and Al, a coarser mesh of k-points may change the gradient by up to a quarter, or by 0.04 × 10²¹ V/m² where it is small."]}, "run_times": {"this_property": ["r²SCAN single point with electric field gradients (8 atoms, 2,366 k-points): 60 s on 4 vCPUs (Intel Xeon).", "r²SCAN single point with electric field gradients on a coarser k-mesh as a check (8 atoms, 1,152 k-points): 68 s on 4 vCPUs (Intel Xeon).", "r²SCAN single point (8 atoms, 512 k-points): 17 s on 4 vCPUs (AMD EPYC).", "Together these used 9.7 vCPU-minutes."]}}